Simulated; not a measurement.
{"property": "capture of carriers at a defect's level", "host": "monoclinic ZrO₂", "formula": "ZrO2", "space_group": "P2_1/c", "defect": "an interstitial C", "symbol": "C_i", "level": "(0/-1)", "method": "Every value is calculated by DFT, and not measured, in our plane-wave PAW DFT code. Each is under its method's name: the screened hybrid HSE06; DD-r²SCAN, which is r²SCAN with a share of 1/ε∞ = 0.206 of unscreened exact exchange; the middle-range hybrid HISS; or plain r²SCAN, whose gap is too narrow. The cell has 144 sites, on r²SCAN's lattice, with one mean-value k-point and smooth cutoffs centred on 510 eV (HSE06 and HISS) and 540 eV (DD-r²SCAN and r²SCAN). Each charge's start came from a search of many sites, shapes and spins in r²SCAN and HSE06. HSE06 relaxed those starts. To find two states that a downhill path joins, one charge's structure is then given the other charge and relaxed. Each method relaxed both states at those spins, and followed each along the line through the minima, with closed shells kept unpolarised. Lower electronic states were searched for at both minima's structures, and not at the other points. The points take a looser SCF tolerance than the default, which moved a test's energy by under 0.2 meV. Where the carrier leaves its orbital on the defect, the difference of the two curves is extended as a straight line. Levels have Kumagai and Oba's correction (Phys. Rev. B 89, 195205), and count from that method's own band edges. The ions beyond the cell are added, as a second vibration that a point charge displaces, to the relaxation energies, Huang–Rhys factors, light, barriers and cross-sections. Cross-sections follow Alkauskas, Yan and Van de Walle (Phys. Rev. B 90, 075202), on each method's anharmonic curves. All take HSE06's electron–phonon coupling with the bands within 26 meV of the edge, uncorrected for the cell's charge, and a point charge's Sommerfeld factor at HSE06's harmonic mean mass. That analysis is by our own code. There is no spin–orbit coupling, dispersion term, vibrational entropy or narrowing of the gap by vibrations.", "lab_check": {"result": "This kind missed most of the marks that were set before it was compared with measurements. Only its levels passed. The figures are HSE06's, mostly for Si, Ge and GaN, and no gate oxide or silicon nitride was checked.", "levels": "Passed in HSE06 and DD-r²SCAN, and missed in the other two. 55 of 57 were found, and missed by 0.13 eV on average (10% of the gap), and by up to 0.67. DD-r²SCAN's missed by 0.13, HISS's by 0.18 and r²SCAN's by 0.28. Differences within a host missed by 0.14 eV, which is 90% of their mean size, though those over 0.2 eV had the right sign in 93% of pairs. The only three in oxides (Ga₂O₃ and ZnO) were all about 0.4 eV too shallow (34 to 71% of their depth). HSE06's gaps of GaN and AlN are 8% too narrow, and the other hybrids' 5 to 16% too wide. Oxides' gaps may be further off.", "relaxation_energies": "Missed. 20 were too large by 0.17 eV on average (53% of the measured mean), as an offset and not a factor, and the other hybrids' were larger still. In GaN about 0.07 eV of that comes from how the measured ones are defined. Changes within a host were good to 28%, and those over 0.1 eV had the right sign in 96% of pairs. Ten phonon energies were 37% too low, largely as they leave out the ions beyond the cell.", "light": "Missed. All 16 energies were too low, by 0.45 eV on average (17%; DD-r²SCAN's missed by 12% and HISS's by 11%) and by up to 1.3 in ZnO, though changes over 0.2 eV within a host all had the right sign. Ten widths in GaN were within 11% on average, but their order was unreliable.", "cross_sections": "Missed badly. 30 of 44 got a value. The 16 that release under three times their relaxation energy were off by a median factor of 10, and by up to 10⁵. The other 14 were off by a median factor of about 6,000, and by up to 10¹⁰ or more, nearly all too low, as were all 7 at attractive centres.", "barriers": "Missed. The cross-sections' own had a value for only 11, which missed by 0.02 eV on average, or as much as their size. Of the 16 classical barriers on the curves, 8 were under 0.1 eV, and the rest were 0.12 to 2.3 eV. So a high barrier or a small cross-section here doesn't show that the real capture is slow."}, "known_error": "A random sample, of 69 levels of 25 defects, was repeated in HSE06 in a cell about twice as large, at one k-point. In gaps over 2 eV the levels moved by 0.3% of the gap on average, the relaxation energies by 1.5% of their mean and the barriers by 5% of theirs. In narrower gaps those were 1.3%, 7% and 27%, the last mostly in a few cases. Cross-sections typically moved under twofold, but at worst by over 10⁵ (in Ge). By the later, fuller set of those repeats, about one in nine distances between the minima, and one in seven Huang–Rhys factors, moved by 10% or more. Searching 26 crossings in all coordinates changed their barriers by about 20% of their mean, and lowered 5 by over 0.1 eV. In a small cell, VASP's HSE06 repeated 172 sums of the two relaxation energies to 0.3% of their mean in the wider gaps, and to 0.5% in the narrower. In one more it ended in another electronic state, and was 55% higher. A barrier that rests on an extended curve is rough. Searching 47 defects again, with three times the random moves, found a state that was over 0.1 eV lower at 5 of their 154 stable charges (3%), all in oxides.", "definitions": "Q is the mass-weighted distance along the straight line from the higher charge's minimum (x = 0) to the lower's (x = 1). A charge's relaxation energy is its energy at the other's structure above its own minimum. Its phonon energy is from the cell's curvature along Q about that minimum, and its Huang–Rhys factor counts the phonons in its relaxation. A barrier on the curves is the least classical energy at which the two states meet, with the carrier at its band's edge. Tunnelling or a crossing off the line can make a real activation energy far lower, and a repulsive centre's field adds to it. Marcus's is (released − λ)²/4λ, for the mean relaxation energy λ, where the two are within twofold. A capture is inverted if it releases more than the final charge's relaxation energy. Light's energies are vertical ones, between the level and that band's edge. They're given where they lie in the gap and both charges keep the carrier on the defect, and don't show that it glows. A width is at half height, for a Gaussian. It takes one vibration along the line for all those in the cell, and so is narrower than they would give wherever soft and stiff ones both take part. A cross-section is for direct capture by many phonons alone, into one final structure, and is the coefficient over √(3kT/m), with the density-of-states mass. It leaves out capture through excited or hydrogen-like states, other vibrations, Auger capture and light, so a real one can be far larger. The carrier is taken to be in its band, though many oxides trap holes by themselves. A host's atom between the sites, with an empty site beside it, has sometimes just swung aside by about 1 Å, with its bonds whole. A small v is a vacancy.", "notes_with_values_in_HSE06_unless_they_name_another_method": ["In this host HSE06 traps a hole with no defect, about 0.18 eV from its band's edge. So a defect binds one only by as much as its level is deeper than that.", "Some of these results are doubtful; see the notes after them."], "band_gap_eV": {"HSE06": 5.29, "DD-r²SCAN": 6.01, "HISS": 6.14, "r²SCAN": 4.15}, "level_above_valence_band_eV": {"HSE06": 3.7, "DD-r²SCAN": 4.01, "HISS": 4.3, "r²SCAN": 2.9}, "distance_between_the_minima_u½Å": {"HSE06": 2.96, "DD-r²SCAN": 2.8, "HISS": 2.81, "r²SCAN": 2.89}, "longest_move_of_an_atom_Å": {"HSE06": 0.46, "DD-r²SCAN": 0.42, "HISS": 0.41, "r²SCAN": 0.44}, "part_of_each_relaxation_energy_from_ions_beyond_the_cell_eV": 0.27, "states": [{"charge": 0, "net_spin_μB": 0, "structure_in_HSE06": "One C lies between the sites, with 1 O at 1.31 Å and 3 Zr at 2.28 to 2.64 Å.", "relaxation_energy_eV": {"HSE06": 1.5, "DD-r²SCAN": 1.54, "HISS": 1.63, "r²SCAN": 1.38}, "phonon_energy_meV": {"HSE06": 33, "DD-r²SCAN": 35, "HISS": 36, "r²SCAN": 32}, "Huang_Rhys_factor": {"HSE06": 41.0, "DD-r²SCAN": 39.0, "HISS": 41.0, "r²SCAN": 37.0}}, {"charge": -1, "net_spin_μB": 1, "structure_in_HSE06": "One C lies 0.78 Å from a 3-fold site of O, with 1 O at 1.39 Å and 3 Zr at 2.19 to 2.47 Å.", "relaxation_energy_eV": {"HSE06": 1.43, "DD-r²SCAN": 1.44, "HISS": 1.49, "r²SCAN": 1.29}, "phonon_energy_meV": {"HSE06": 40, "DD-r²SCAN": 40, "HISS": 41, "r²SCAN": 38}, "Huang_Rhys_factor": {"HSE06": 32.0, "DD-r²SCAN": 32.0, "HISS": 33.0, "r²SCAN": 30.0}}], "electron_capture": {"reaction": "C_i(0) + e⁻ → C_i(-1)", "centre": "neutral", "energy_released_eV": {"HSE06": 1.59, "DD-r²SCAN": 2.0, "HISS": 1.83, "r²SCAN": 1.26}, "barrier_rests_on_an_extended_curve_in": "HSE06", "barrier_on_the_curves_eV": {"HSE06": 0.01, "DD-r²SCAN": 0.08, "HISS": 0.03, "r²SCAN": 0.0}, "Marcus's_barrier_eV": {"HSE06": 0.0, "DD-r²SCAN": 0.04, "HISS": 0.01, "r²SCAN": 0.0}, "emitted_light_eV": {"HSE06": 0.15, "DD-r²SCAN": 0.56, "HISS": 0.34}, "absorbed_light_that_frees_the_carrier_eV": {"HSE06": 3.09, "DD-r²SCAN": 3.54, "HISS": 3.46, "r²SCAN": 2.64}, "direct_multiphonon_cross_section_at_300_K_cm²": {"HSE06": 1.2e-14, "DD-r²SCAN": 1.8e-15, "HISS": 6.2e-15, "r²SCAN": 1.3e-14}, "its_range_among_the_hybrids_in_decades": 0.8, "in_HSE06": {"coupling_eV_per_u½Å": 0.02, "coupling_taken_at": "C_i(-1)", "Sommerfeld_factor_at_300_K": 1.0, "coefficient_at_300_K_cm³_per_s": 7.7e-08, "cross_section_cm²": {"150 K": 1.7e-14, "450 K": 8.7e-15}, "its_activation_energy_near_300_K_eV": -0.02}}, "hole_capture": {"reaction": "C_i(-1) + h⁺ → C_i(0)", "centre": "attractive", "energy_released_eV": {"HSE06": 3.7, "DD-r²SCAN": 4.01, "HISS": 4.3, "r²SCAN": 2.9}, "barrier_rests_on_an_extended_curve_in": "HSE06, DD-r²SCAN and HISS", "Marcus's_barrier_eV": {"HSE06": 0.85, "DD-r²SCAN": 1.07, "HISS": 1.21, "r²SCAN": 0.45}, "emitted_light_eV": {"HSE06": 2.2, "DD-r²SCAN": 2.47, "HISS": 2.67, "r²SCAN": 1.52}, "its_width_at_0_K_eV": {"HSE06": 0.6, "DD-r²SCAN": 0.62, "HISS": 0.64, "r²SCAN": 0.57}, "absorbed_light_that_frees_the_carrier_eV": {"HSE06": 5.14, "DD-r²SCAN": 5.45, "HISS": 5.79}, "doubts_on_the_cross_section": "With the coupling at C_i(-1) instead, HSE06 gives 2e-23 cm². An attractive centre often captures much faster through its hydrogen-like states.", "direct_multiphonon_cross_section_at_300_K_cm²": {"HSE06": 5.3e-22, "DD-r²SCAN": 1.3e-23, "HISS": 2.1e-24, "r²SCAN": 9.2e-18}, "its_range_among_the_hybrids_in_decades": 2.4, "in_HSE06": {"coupling_eV_per_u½Å": 0.064, "coupling_taken_at": "C_i(0)", "Sommerfeld_factor_at_300_K": 13.0, "coefficient_at_300_K_cm³_per_s": 3.4e-15, "cross_section_cm²": {"150 K": 8.5e-23, "450 K": 5.8e-21}, "its_activation_energy_near_300_K_eV": 0.12}}, "agreement_between_methods": {"the_level_lies": {"in the gap's upper half": "HSE06, DD-r²SCAN, HISS and r²SCAN"}, "the_lower_barrier_on_the_curves_is": {"the electron's": "HSE06, DD-r²SCAN, HISS and r²SCAN"}, "the_electron's_capture_is": {"inverted": "HSE06, DD-r²SCAN and HISS", "not inverted": "r²SCAN"}, "the_hole's_capture_is": {"inverted": "HSE06, DD-r²SCAN, HISS and r²SCAN"}, "range_of_λ_among_the_hybrids_as_percent_of_its_mean": 6}, "atoms_in_HSE06": {"orbital_that_takes_the_carrier": "By Löwdin's projections at x = 0.5 and one k-point, which can make like atoms differ, it has 49% on C1 (mostly p), 13% on O1 (mostly p), 9% on Zr4 (mostly d) and 6% on Zr2 (mostly d), and 1% on the half of the atoms that is furthest from the defect.", "bonds_and_near_distances_that_change_most_Å_from_0_to_-1": ["Zr4–C1 3.039 → 2.473", "Zr3–C1 2.643 → 3.024", "Zr5–O4 2.326 → 2.183", "Zr4–O1 2.452 → 2.339", "Zr2–C1 2.286 → 2.185", "O5–Zr4 2.187 → 2.275"], "columns": "atom | place at x = 0, in Å from the defect's middle | move to x = 1, in Å | moments at x = 0 and 1, in μB | Bader charges likewise", "nearest_atoms": ["C1 | 0.00 0.00 0.00 | 0.09 0.05 0.45 | 0.00 0.44 | 0.09 -0.42", "O1 | -0.50 -0.70 0.98 | -0.06 -0.24 0.20 | 0.00 0.15 | -1.30 -1.24", "Zr1 | 1.03 -2.03 0.15 | -0.06 0.04 0.01 | 0.00 0.01 | 2.61 2.59", "Zr2 | -2.07 0.74 0.63 | 0.09 -0.04 0.02 | 0.00 0.06 | 2.62 2.58", "O3 | -0.98 2.47 0.04 | 0.01 -0.01 -0.04 | 0.00 0.00 | -1.32 -1.33", "O4 | 1.51 1.78 1.64 | 0.10 0.11 0.05 | 0.00 0.04 | -1.39 -1.38", "Zr4 | 0.51 0.28 2.98 | -0.03 -0.01 -0.10 | 0.00 0.14 | 2.72 2.66", "O5 | 1.61 -0.78 4.54 | 0.01 -0.01 -0.01 | 0.00 0.01 | -1.39 -1.39", "Zr5 | 2.73 2.87 3.30 | -0.01 0.00 0.00 | 0.00 0.01 | 2.73 2.73"]}, "curves_in_HSE06": {"columns": "x | Q in u½Å | the cell's energy in eV above its own minimum, of C_i(0) | of C_i(-1). Brackets mark a point that the curve leaves out, as one charge's electrons are changing their state there or before it, and a dash one that wasn't obtained.", "points": ["-1.50 | -4.45 | 2.620 | –", "-1.12 | -3.30 | 1.410 | –", "-0.73 | -2.17 | 0.601 | –", "-0.35 | -1.02 | 0.135 | (1.769)", "0.00 | 0.00 | 0.000 | 1.162", "0.25 | 0.74 | 0.072 | 0.715", "0.50 | 1.48 | 0.293 | 0.346", "0.75 | 2.22 | 0.676 | 0.094", "1.00 | 2.96 | 1.233 | 0.000", "1.31 | 3.88 | 2.194 | 0.176", "1.81 | 5.34 | (4.477) | 1.451", "2.03 | 6.00 | (5.997) | 2.668"]}, "host_crystal": {"primitive_cell_Å": ["5.1534 0.0000 -0.0098", "0.0000 5.2249 0.0000", "-0.8617 0.0000 5.2606"], "supercell_matrix": [[-1, -2, -1], [1, -2, 1], [-2, 1, 1]], "nearest_image_Å": 12.5, "means_over_directions_in_r²SCAN": {"optical_permittivity": 4.86, "static_permittivity": 20.1, "mean_longitudinal_optical_phonon_meV": 87}, "masses_of_one_band_and_valley_in_HSE06": {"electron": {"density_of_states": 3.1, "harmonic_mean": 1.4}, "hole": {"density_of_states": 3.3, "harmonic_mean": 2.6}}}, "notes_on_the_results": {"notes_with_values_in_HSE06_unless_they_name_another_method": ["This C_i(0) lies 0.18 eV above the lowest that was found at that charge, and so is metastable. The level between the two charges' lowest states is at 3.88 eV from the valence band's edge.", "C_i(0) is never the lowest charge (a negative U), by at least 0.09 eV: +2 and -2 are equal at 3.62 eV from the valence band's edge.", "At the other charge's structure C_i(0) has a lower electronic state than the one whose values are given: by 0.08 eV in DD-r²SCAN (net spin 0 μB) and 0.05 eV in HISS (net spin 0 μB).", "C_i(-1) is never the lowest charge (a negative U), by at least 0.35 eV: +2 and -2 are equal at 3.62 eV from the valence band's edge."]}, "run_times": ["HSE06 relaxation and search for lower electronic states in our DFT code, 4 runs (145 atoms): 23 to 36 s each on one H100.", "HSE06 in our DFT code: both charges' relaxations, the points of both curves, and the searches for lower electronic states (145 atoms): 196 s on one H100.", "HSE06 relaxation of the perfect supercell, and band edges in the primitive cell, in our DFT code (144 atoms): 16 s on one H200.", "HSE06 electron–phonon couplings with the band edges in our DFT code (145 atoms): 131 s on one H100.", "DD-r²SCAN in our DFT code: both charges' relaxations, the points of both curves, and the searches for lower electronic states (145 atoms): 259 s on one H100.", "DD-r²SCAN relaxation of the perfect supercell, and band edges in the primitive cell, in our DFT code (144 atoms): 24 s on one H200.", "HISS in our DFT code: both charges' relaxations, the points of both curves, and the searches for lower electronic states (145 atoms): 261 s on one H100.", "HISS relaxation of the perfect supercell, and band edges in the primitive cell, in our DFT code (144 atoms): 33 s on one H200.", "r²SCAN in our DFT code: both charges' relaxations, the points of both curves, and the searches for lower electronic states (145 atoms): 1,001 s on 32 vCPUs (AMD EPYC 9755).", "r²SCAN relaxation of the perfect supercell, and band edges in the primitive cell, in our DFT code (144 atoms): 12 s on 32 vCPUs (AMD EPYC)."]}